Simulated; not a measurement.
{"formula": "BiFeO", "space_group": "P2/c", "property": "surface energy and work function", "of": {"face": "(3 0 1)", "terminations": ["O, with half a plane of Fe at 0.38 Å, half a plane of Bi at 1.19 Å, O at 1.50 Å, 2 Fe at 1.91 Å, O at 2.32 Å, half a plane of Bi at 2.69 Å and O at 3.00 Å beneath it as cut", "half a plane of Bi, with half a plane of Bi at 1.50 Å, O at 1.82 Å, half a plane of Fe at 2.20 Å and 2 Bi at 2.98 Å beneath it as cut"]}, "method": {"name": "r²SCAN+rVV10 on a slab", "program": "dft"}, "notes": ["The cut isn't flat, but goes round some atoms.", "The cut breaks 8.2 Bi–Fe (2.93 Å), 2.7 Bi–Bi (3.11 Å) and 2.7 Fe–O (1.94 Å) bonds per nm², for the two new faces together.", "The slab's two sides differ, so its energy and stress are their means, and any pair of numbers is in the order of the terminations.", "The slab is bare and stoichiometric. A learned potential (PET-OMat) chose its cut and starting positions, from which r²SCAN+rVV10 relaxed it, with its middle held.", "The values leave out spin–orbit coupling.", "The remaining notes are on the crystal's structure and ground state.", "Without a U, r²SCAN+rVV10 can turn an insulating oxide or halide with moments into a metal.", "r²SCAN+rVV10 can give a metal moments that are too large, or that the real one lacks, and can choose the wrong order.", "r²SCAN puts the magnetic metals Cr, Fe and Co too low in energy beside many of their compounds, so this crystal's energy above the hull may be too high."], "caution": "Some of these results are doubtful; see the notes after them.", "values": {"mean_surface_energy_J_per_m2": null, "work_function_eV": null}, "structure": {"cell": {"a": 11.429, "b": 3.154, "c": 6.198, "beta": 98.93}, "sites": [["Bi", "4g", 0.1471, 0.0418, 0.0494], ["Fe", "4g", 0.393, 0.2353, 0.5631], ["O", "4g", 0.4114, 0.2508, 0.8796]], "relaxed_in": "r²SCAN+rVV10", "starting_structure": "a calculated one from the Alexandria database", "slab": {"atoms": 96, "thickness_A": 12.0, "surface_cell": {"a": 6.31, "b": 23.5, "gamma": 82.3}}}, "ground_state": {"method": "r²SCAN+rVV10", "program": "dft", "energy_above_hull_meV_per_atom": 233, "magnetic_order": "antiferromagnetic"}, "notes_on_the_results": {"notes": ["More than 3.5 Å below the face, neighbouring atoms move 1.5 Å against each other as the slab relaxes, so it may no longer be a piece of this crystal. So its figures are unreliable, and none is given as a value.", "The remaining notes are on the crystal's structure and ground state.", "The crystal's relaxation began in space group R-3m with 6 atoms in the primitive cell, and didn't keep that symmetry.", "Against the structure on which the magnetic orders were first compared, the lowest one's relaxation strains the crystal by up to 6.7% and shifts atoms by up to 0.85 Å."], "on_the_method": {"known_error": "None applies, since it gives no value."}}, "run_times": {"this_property": ["The learned potential PET-OMat, first guess at the structure, which DFT may not use (24 atoms): 15 s on 4 vCPUs (AMD EPYC).", "The learned potential PET-OMat, screening and relaxations of candidate slabs, 5 runs: from 12 s (at most 113 atoms) to 7.1 min (at most 96 atoms, 11 faces) on 16 vCPUs, summing to 20 min.", "r²SCAN+rVV10 relaxation in a fixed cell (96 atoms, 12 k-points, spin-polarised, cell with vacuum, 18 steps): 32 min on 32 vCPUs (AMD EPYC).", "r²SCAN+rVV10 relaxation in a fixed cell, 3 runs (48 atoms, spin-polarised, cell with vacuum): from 7.1 min (18 k-points, 10 steps) to 16 min (18 k-points, 23 steps) on 16 vCPUs (AMD EPYC), summing to 31 min.", "r²SCAN+rVV10 single point (96 atoms, 27 k-points, spin-polarised, cell with vacuum): 8.8 min on 32 vCPUs (AMD EPYC).", "r²SCAN+rVV10 single point, 6 runs (spin-polarised): from 3.0 min (24 atoms, 495 k-points) to 6.6 min (48 atoms, 45 k-points, cell with vacuum) on 16 vCPUs (AMD EPYC), summing to 31 min.", "Together these used 43 vCPU-hours.", "These runs were for 4 cuts of its faces together."]}}